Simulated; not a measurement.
{"formula": "ZnSnAs2", "space_group": "P-4m2", "property": "Seebeck coefficient against doping and temperature", "of": {"carriers": "electrons"}, "method": {"name": "Boltzmann equation at a constant relaxation time, on r²SCAN's bands with spin–orbit coupling and without rVV10", "program": "The DFT code and BoltzTraP2 26.3.1", "known_error": "In our tests on six undoped semimetals at 300 K, it had the wrong sign in four, and missed the measured coefficients by 9 to 177 μV/K. In later tests with the DFT code on ScAs and WSi₂, whose bands overlap by over 1 eV, it had the right signs, and missed their small coefficients by up to 7 μV/K. In our tests on 18 doped crystals with gaps under 1 eV in r²SCAN, it missed 76 measured coefficients by 24 μV/K in the median, and nine in ten by under 100."}, "notes": ["BoltzTraP2 interpolated the bands from 199 k-points that symmetry leaves distinct, and misses further points near the edges by about 1 meV.", "The undoped values hang on the gap, and the coefficient above all on the assumption that electrons and holes have the same relaxation time.", "Each mass is that of one parabolic band with as many electrons and the same conductivity or Seebeck coefficient. Those are of the electrons alone, and count the undoped crystal's own among them.", "The values without an axis are for grains of all orientations side by side.", "While one sign of carrier conducts, the coefficient depends on how the relaxation time changes with energy, and not on its length. The second set of values has scattering in proportion to the density of states, which in doped crystals missed measurements by more, nearly always falling short, and sometimes had the wrong sign.", "Doping only moves the Fermi level in the static crystal's bands, which is crude at 10²¹ per cm³. Phonon drag and polarons are left out, and whether the crystal can be so doped or so heated isn't calculated.", "The remaining notes are on the crystal's structure and ground state.", "The ground state's two gaps alone don't show whether spin–orbit coupling has inverted the bands."], "caution": "Some of these results are doubtful; see the notes after them.", "structure": {"cell": {"a": 4.143, "c": 5.81}, "sites": [["Zn", "1a", 0, 0, 0], ["Sn", "1c", 0.5, 0.5, 0.5], ["As", "2g", 0, 0.5, 0.2244]], "relaxed_in": "r²SCAN+rVV10", "starting_structure": "a calculated one from the Materials Project"}, "values": {"net_doping_per_cm3": [1e+18, 1e+19, 1e+20, 1e+21], "seebeck_coefficient_microvolt_per_K": {"300 K": [-148, -109, -41, null], "600 K": [-171, -181, -81, null], "900 K": [-117, -172, -118, null]}, "seebeck_coefficient_with_scattering_by_density_of_states_microvolt_per_K": {"300 K": [-7, 37, -12, null], "600 K": [-59, 11, -20, null], "900 K": [-54, -31, -22, null]}, "seebeck_coefficient_by_axis_microvolt_per_K": {"a": {"300 K": [-143, -106, -41, null], "600 K": [-171, -179, -82, null], "900 K": [-124, -174, -119, null]}, "c": {"300 K": [-164, -117, -40, null], "600 K": [-170, -188, -79, null], "900 K": [-99, -165, -116, null]}}, "conductivity_over_relaxation_time_1e18_per_ohm_m_s": {"300 K": [0.51, 2.6, 16, null], "600 K": [0.76, 2.4, 16, null], "900 K": [2.1, 2.9, 15, null]}, "conductivity_over_relaxation_time_by_axis_1e18_per_ohm_m_s": {"a": {"300 K": [0.6, 2.9, 18, null], "600 K": [0.86, 2.6, 17, null], "900 K": [2.3, 3.3, 17, null]}, "c": {"300 K": [0.33, 2.0, 13, null], "600 K": [0.56, 1.8, 12, null], "900 K": [1.7, 2.3, 12, null]}}, "undoped_seebeck_coefficient_microvolt_per_K": {"300 K": -164, "600 K": -137, "900 K": -107}, "undoped_seebeck_coefficient_with_scattering_by_density_of_states_microvolt_per_K": {"300 K": -150, "600 K": -75, "900 K": -57}, "undoped_seebeck_coefficient_by_axis_microvolt_per_K": {"a": {"300 K": -166, "600 K": -139, "900 K": -114}, "c": {"300 K": -156, "600 K": -129, "900 K": -87}}, "undoped_conductivity_over_relaxation_time_1e18_per_ohm_m_s": {"300 K": 0.091, "600 K": 0.65, "900 K": 2.0}, "undoped_conductivity_over_relaxation_time_by_axis_1e18_per_ohm_m_s": {"a": {"300 K": 0.11, "600 K": 0.74, "900 K": 2.3}, "c": {"300 K": 0.056, "600 K": 0.48, "900 K": 1.6}}, "undoped_carriers_of_each_sign_per_cm3": {"300 K": 1e+17, "600 K": 1.8e+18, "900 K": 7.7e+18}, "fermi_level_above_the_conduction_band_bottom_eV": {"300 K": [0.09, 0.18, 0.38, null], "600 K": [0.05, 0.14, 0.37, null], "900 K": [0.07, 0.11, 0.35, null]}, "conductivity_mass_in_electron_masses": {"300 K": [0.055, 0.11, 0.17, null], "600 K": [0.099, 0.12, 0.18, null], "900 K": [0.14, 0.15, 0.19, null]}, "seebeck_mass_in_electron_masses": {"300 K": [0.06, 0.19, 0.3, null], "600 K": [0.14, 0.2, 0.3, null], "900 K": [0.23, 0.24, 0.32, null]}, "highest_power_factor_over_relaxation_time_1e10_W_per_m_K2_s": {"300 K": 3.3, "600 K": 11, "900 K": 22}, "doping_at_that_power_factor_per_cm3": {"300 K": 2e+19, "600 K": 6e+19, "900 K": 2e+20}, "seebeck_coefficient_at_that_power_factor_microvolt_per_K": {"300 K": -82, "600 K": -104, "900 K": -87}, "with_a_coefficient_of_at_least_100_microvolt_per_K": {"highest_power_factor_over_relaxation_time_1e10_W_per_m_K2_s": {"300 K": 3.2, "900 K": 22}, "doping_at_that_power_factor_per_cm3": {"300 K": 1e+19, "900 K": 2e+20}, "seebeck_coefficient_at_that_power_factor_microvolt_per_K": {"300 K": -101, "900 K": -101}}, "gap_of_these_bands_eV": 0.08}, "ground_state": {"method": "r²SCAN+rVV10", "program": "dft", "energy_above_hull_meV_per_atom": 0, "magnetic_order": "none"}, "notes_on_the_results": {"notes": ["The undoped crystal's own electrons and holes change the coefficient by 10 μV/K or more up to 10¹⁸ per cm³ at 600 K and up to 10¹⁹ at 900 K, and the second set's often at heavier doping and lower temperature too. Those values hang on the gap, and on giving electrons and holes the same relaxation time. r²SCAN usually makes a gap too narrow. HSE06 gives these bands a gap of 0.42 eV.", "The bands have a gap of 0.08 eV, against a gap of 0.17 eV without spin–orbit coupling. A narrow gap or an overlap can change much with the method, and these results with it.", "Within 0.3 eV of their bottom, the conduction bands have minima at Γ (one valley) and at R (2 valleys, 0.14 eV higher). Valleys with a barrier of under 15 meV between them count as one.", "A null Seebeck coefficient at one doping is where the Fermi level would lie over 0.5 eV beyond the gap, which wasn't calculated.", "The highest power factor is sought among the dopings of 10¹⁷ to 10²¹ per cm³ that give the coefficient the carriers' own sign, and leave the Fermi level within 0.5 eV of the gap. At 900 K it is still rising at one of those limits. At 300 and 900 K its coefficient is under 100 μV/K in size, so the carriers' own conduction of heat would leave a poor thermoelectric.", "The remaining notes are on the crystal's structure and ground state.", "In r²SCAN+rVV10, a gap as narrow as this crystal's is often half the real one, or less."]}, "run_times": {"this_property": ["r²SCAN single point, 2 runs (4 atoms): 4 s (96 k-points) and 7 s (392 k-points) on 4 vCPUs (AMD EPYC).", "r²SCAN single point with band energies, 3 runs (4 atoms, 216 k-points): from 6 s (bands at 14 k-points) to 12 s (bands at 138 k-points) on 4 vCPUs (AMD EPYC), summing to 24 s.", "r²SCAN+SOC single point with band energies, 2 runs (4 atoms, 245 k-points): 15 s (bands at 27 k-points) and 22 s (bands at 50 k-points) on 4 vCPUs (AMD EPYC).", "r²SCAN+SOC single point with band energies, 2 runs (4 atoms, 245 k-points): 9 s (bands at 85 k-points) and 10 s (bands at 73 k-points) on 16 vCPUs (AMD EPYC).", "BoltzTraP2, band interpolation and Boltzmann transport (4 atoms, 8 bands, 199 irreducible k-points): 16 s on 4 vCPUs (AMD EPYC).", "BoltzTraP2, band interpolation and search for valleys (4 atoms, 8 bands, 199 irreducible k-points): 20 s on 4 vCPUs (AMD EPYC).", "Together these used 12 vCPU-minutes."]}}